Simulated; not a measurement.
{"stack_from_the_bottom_up": "Cu(111) | Mo-terminated Mo5Si3(110)", "subject": "The electrical resistance and the adhesion of a clean, sharp join of two conductors, as at the floor of a via in a chip's wiring.", "series": ["Sharp joins with Cu(111) (what changes is the other conductor, and with it the match of the lattices)", "Sharp joins with Mo-terminated Mo5Si3(110) (what changes is the other conductor, and with it the match of the lattices)"], "method": {"structure": "Plane-wave PAW r²SCAN in our DFT code, at 0 K, with a smooth cutoff centred on 450 eV and no spin–orbit coupling. The slab has 112 atoms and 67 Å², with vacuum beyond it and a dipole correction. Its crystals share one plane lattice, at which each bulk was relaxed along the normal. Each lead's outer planes keep that bulk's spacing, and the upper ones move as one block. The rest was relaxed with 12 k-points in the plane and 0.2 eV of Gaussian smearing, with spin. The candidate forms were ranked without spin, and only the lowest few were tried with it.", "search": "The learned potentials PET-MAD-XS and PET-MAD proposed forms, in 540 relaxations and short anneals. Those varied each crystal's translation and twin, and the number of each lead's atoms at its face (by whole formula units), which come from or go to its bulk. 2 of 2 independent searches ended within 0.01 J/m² of PET-MAD's lowest. r²SCAN relaxed 6 forms, and the lowest that kept both leads' crystals whole is given. The faces, their terminations and orientation, and the repeat were chosen, and not searched. The interfaces were kept sharp, so mixing and reaction weren't tried.", "resistance": "Landauer transmission at zero bias between two semi-infinite perfect crystals, from plane-wave PAW DFT in our DFT code, in r²SCAN, PBEsol and LAK (the meta-GGA of Lebeda, Aschebrock and Kümmel), all on one structure. The junction's potential comes from a slab of 268 atoms, with about 15 Å or more of each crystal, k-points that span 38 Å or more, a Gaussian smearing of 0.1 eV and no search for lower electronic states. Each crystal's potential comes from a bulk run of its own. The plane waves fade out smoothly around 450 eV in r²SCAN, 360 eV in PBEsol and 570 eV in LAK. The conductance per area, G, is averaged over the electrons' energies at 300 K, with the atoms at rest, and is summed over 82 inequivalent k-points in r²SCAN, on a fixed mesh of 20×8. With G₁ and G₂ the perfect crystals' ballistic conductances, the specific resistance is 1/G − (1/G₁ + 1/G₂)/2, a formula that takes the arriving electrons' directions to be randomised. 1 fΩ m² is 10⁻¹⁵ Ω m².", "adhesion": "The work of adhesion parts two materials. A bare lead is left with a perfect, pure face, for which any atoms come from or go to its bulk. Each half keeps the stack's plane lattice, and was shaken and relaxed by r²SCAN, with no search for reconstructions. The energies are single points with 28 k-points and 0.15 eV of smearing, extrapolated to none, each with a search for lower electronic states, which tries other magnetic orders in r²SCAN only. PBEsol and RPBE use r²SCAN's structures, scaled evenly to their own mean volume of the two leads."}, "checks_and_errors": {"resistance": "This method missed its lab check. On sharp joins of 27 pairs of elemental metals, the main method differed from the resistances measured in cold, mostly sputtered multilayers by a factor of 1.8 on average, with 16 too high, and several off by over threefold. A magnet counted by a quarter of the sum of its two spins' resistances. Without the 4 pairs that mix most in those samples the mean factor was 1.6. Where two pairs' measurements differ by over 75%, it ordered them rightly 83% of the time. Through a layer of h-BN it was many orders of magnitude under the one measurement, whose transferred sheet may not have been in clean contact. We found no usable measurement for a conducting liner, a residue or a compound's join. As a second code, SIESTA with TBtrans repeated 88 of our smaller junctions in PBEsol, on the same structures and by the same formula. Of those, 53 had a liner or residue, and 81 were drawn at random. It gave no result on 2 more. It hadn't finished 2 more. Our DFT code's whole resistance differed from SIESTA's by a median 1.9%, and by at most 17%.", "adhesion": "Works of adhesion missed our lab check, on 12 similar pairs, nearly all with Cu. Clean cells at 0 K differed from the measurements, most of which were made hot, by 99% of their size on average (10 too high).", "our_tests_of_these_stacks": "In 12 stacks, longer leads with refined k-points moved the resistance by under 4%, but by 9% through graphene. In eight, denser k-points moved the work by under 1%. Relaxing 4 Å more of each lead moved the work by up to 3%, and the resistance by up to 4% in six joins and by 5, 9 and 21% through three crystalline films. In 12 joins drawn at random, a search of twice the effort from another seed found a form over 0.01 J/m² lower once, by 0.02 J/m². Another orientation can change both values far more. ", "limits": "A real join is often rough, mixed or contaminated. A small repeat has no widely spaced misfit dislocations, and fixes the crystals' orientation and strain."}, "layers_in_r²SCAN": {"lower Cu": {"crystal": "fcc", "surface_cells": 12, "principal_strains_in_the_plane_percent": [1.9, -1.6], "strain_along_the_normal_percent": -0.1}, "upper Mo5Si3": {"crystal": "W5Si3 type", "surface_cells": 2, "principal_strains_in_the_plane_percent": [1.7, -1.8], "strain_along_the_normal_percent": 0.2, "least_angle_between_its_closest_rows_and_those_of_the_crystal_below_deg": 0}, "atoms_added_to_the_lower_and_the_upper_lead's_perfect_face": [-4, 0]}, "resistance": {"by_method": {"r²SCAN": {"specific_resistance_fOhm_m2": 2.23, "conductance_per_fOhm_m2": 0.2667, "perfect_crystal's_ballistic_conductance_per_fOhm_m2": {"lower Cu": 1.11, "upper Mo5Si3": 0.469}, "percent_of_channels_reflected": {"lower Cu": 76.1, "upper Mo5Si3": 43.1}, "percent_that_must_reflect_for_want_of_a_channel_at_the_same_wavevector_of_this_cell": {"lower Cu": 58.0, "upper Mo5Si3": 0.0}, "change_in_the_resistance_on_every_other_k_point_percent": -1.1}, "PBEsol": {"specific_resistance_fOhm_m2": 2.28, "conductance_per_fOhm_m2": 0.2629, "perfect_crystal's_ballistic_conductance_per_fOhm_m2": {"lower Cu": 1.11, "upper Mo5Si3": 0.467}, "percent_of_channels_reflected": {"lower Cu": 76.4, "upper Mo5Si3": 43.7}, "percent_that_must_reflect_for_want_of_a_channel_at_the_same_wavevector_of_this_cell": {"lower Cu": 58.0, "upper Mo5Si3": 0.0}, "change_in_the_resistance_on_every_other_k_point_percent": -0.4}, "LAK": {"specific_resistance_fOhm_m2": 2.19, "conductance_per_fOhm_m2": 0.2701, "perfect_crystal's_ballistic_conductance_per_fOhm_m2": {"lower Cu": 1.12, "upper Mo5Si3": 0.47}, "percent_of_channels_reflected": {"lower Cu": 75.8, "upper Mo5Si3": 42.6}, "percent_that_must_reflect_for_want_of_a_channel_at_the_same_wavevector_of_this_cell": {"lower Cu": 58.0, "upper Mo5Si3": 0.0}, "change_in_the_resistance_on_every_other_k_point_percent": 0.6}}, "range_across_methods_as_percent_of_their_mean": 4.2, "what_it_adds_to_a_via_of_10_by_10_nm_in_r²SCAN_ohm": 22.3, "specific_resistance_if_the_join_scattered_every_electron_at_random_from_r²SCAN's_leads_fOhm_m2": 1.51}, "adhesion": {"lower Cu | upper Mo5Si3": {"work_of_adhesion_J_m2": {"r²SCAN": 3.41, "PBEsol": 3.65, "RPBE": 2.72}, "work_functions_of_the_parted_faces_in_r²SCAN_eV": {"lower half": 4.83, "upper half": 4.41}}}, "bonds_and_charges_in_r²SCAN": {"lower Cu | upper Mo5Si3": {"spacing_of_the_two_first_layers_A": 1.17, "their_ranges_of_heights_A": [0.23, 0.0], "pairs_of_the_two_materials": {"Cu-Si": {"shortest_A": 2.32, "within_2.92_A": {"per_nm2": 6.0, "mean_A": 2.32}}, "Cu-Mo": {"shortest_A": 2.52, "within_3.32_A": {"per_nm2": 60.1, "mean_A": 2.86}}}, "atoms_at_the_interface": {"lower Cu": {"Cu": {"atoms": 8, "mean_bader_charge_e": -0.24, "mean_hirshfeld_moment_muB": 0.0}}, "upper Mo5Si3": {"Mo": {"atoms": 4, "mean_bader_charge_e": 0.47, "mean_hirshfeld_moment_muB": 0.01}}}}, "the leads' deeper relaxed planes": {"lower Cu": {"Cu": {"atoms": 24, "mean_bader_charge_e": 0.0, "mean_hirshfeld_moment_muB": 0.0}}, "upper Mo5Si3": {"Si": {"atoms": 10, "mean_bader_charge_e": -0.53, "mean_hirshfeld_moment_muB": 0.0}, "Mo": {"atoms": 12, "mean_bader_charge_e": 0.32, "mean_hirshfeld_moment_muB": 0.01}}}, "net_bader_charge_e_per_nm2": {"lower Cu": -2.9, "upper Mo5Si3": 2.9}}, "notes": ["In r²SCAN and PBEsol: a crystal's potential in the slab strays from its bulk's by over 0.15 eV somewhere, so the slab may be too short.", "r²SCAN found moments of up to 1.6 μB in the stack and 1.6 μB in the upper half, counting the slab's far faces.", "RPBE found moments of up to 1.1 μB in the stack and 1.1 μB in the upper half, counting the slab's far faces."], "structure": {"about": "The relaxed slab. Its first 24 atoms and its next 24 are perfect crystal, which the lower and the upper lead continue.", "cell_A": [[4.9752, 0.0, 0.0], [0.0, 13.3863, 0.0], [0.0, 0.0, 35.0]], "atoms_A": [["Cu", 0.0, 3.137, 8.562], ["Cu", 3.731, 5.368, 8.562], ["Cu", 2.488, 7.599, 8.562], ["Cu", 1.244, 9.83, 8.562], ["Cu", 0.0, 12.062, 8.562], ["Cu", 3.731, 0.906, 8.562], ["Cu", 2.488, 3.137, 8.562], ["Cu", 1.244, 5.368, 8.562], ["Cu", 0.0, 7.599, 8.562], ["Cu", 3.731, 9.83, 8.562], ["Cu", 2.488, 12.062, 8.562], ["Cu", 1.244, 0.906, 8.562], ["Cu", 3.731, 3.922, 6.5], ["Cu", 2.488, 6.153, 6.5], ["Cu", 1.244, 8.384, 6.5], ["Cu", 0.0, 10.615, 6.5], ["Cu", 3.731, 12.846, 6.5], ["Cu", 2.488, 1.691, 6.5], ["Cu", 1.244, 3.922, 6.5], ["Cu", 0.0, 6.153, 6.5], ["Cu", 3.731, 8.384, 6.5], ["Cu", 2.488, 10.615, 6.5], ["Cu", 1.244, 12.846, 6.5], ["Cu", 0.0, 1.691, 6.5], ["Mo", 4.355, 11.494, 22.619], ["Mo", 1.868, 4.801, 22.619], ["Mo", 4.355, 2.834, 22.619], ["Mo", 1.868, 9.527, 22.619], ["Si", 4.355, 0.471, 23.525], ["Si", 1.868, 7.164, 23.525], ["Mo", 1.868, 1.806, 23.654], ["Mo", 4.355, 8.499, 23.654], ["Mo", 1.868, 12.522, 23.654], ["Mo", 4.355, 5.829, 23.654], ["Si", 0.624, 3.817, 24.663], ["Si", 3.111, 10.51, 24.663], ["Si", 3.111, 3.817, 24.663], ["Si", 0.624, 10.51, 24.663], ["Mo", 4.355, 12.522, 25.672], ["Mo", 1.868, 5.829, 25.672], ["Mo", 4.355, 1.806, 25.672], ["Mo", 1.868, 8.499, 25.672], ["Si", 1.868, 0.471, 25.801], ["Si", 4.355, 7.164, 25.801], ["Mo", 1.868, 2.834, 26.708], ["Mo", 4.355, 9.527, 26.708], ["Mo", 1.868, 11.494, 26.708], ["Mo", 4.355, 4.801, 26.708], ["Cu", 2.39, 1.63, 12.794], ["Cu", 0.975, 3.695, 12.729], ["Cu", 4.884, 5.972, 12.794], ["Cu", 3.823, 8.325, 12.793], ["Cu", 2.753, 10.587, 12.744], ["Cu", 1.327, 12.665, 12.791], ["Cu", 4.914, 1.482, 12.554], ["Cu", 3.46, 3.892, 12.746], ["Cu", 2.438, 6.092, 12.551], ["Cu", 1.298, 8.176, 12.554], ["Cu", 0.265, 10.387, 12.731], ["Cu", 3.773, 12.785, 12.55], ["Cu", 1.22, 2.354, 10.611], ["Cu", 4.898, 4.587, 10.653], ["Cu", 3.722, 6.842, 10.626], ["Cu", 2.524, 9.068, 10.639], ["Cu", 1.319, 11.28, 10.652], ["Cu", 0.044, 0.095, 10.563], ["Cu", 3.693, 2.376, 10.64], ["Cu", 2.41, 4.573, 10.611], ["Cu", 1.198, 6.788, 10.563], ["Cu", 0.022, 9.047, 10.611], ["Cu", 3.808, 11.266, 10.61], ["Cu", 2.495, 0.149, 10.625], ["Mo", 1.883, 11.509, 15.798], ["Mo", 4.337, 4.817, 15.799], ["Mo", 1.882, 2.811, 15.797], ["Mo", 4.345, 9.504, 15.795], ["Si", 1.883, 0.467, 16.694], ["Si", 4.341, 7.161, 16.694], ["Mo", 4.358, 1.755, 16.91], ["Mo", 1.859, 8.448, 16.909], ["Mo", 4.367, 12.565, 16.908], ["Mo", 1.864, 5.871, 16.909], ["Si", 3.11, 3.813, 17.774], ["Si", 0.625, 10.507, 17.765], ["Si", 0.623, 3.814, 17.765], ["Si", 3.113, 10.506, 17.772], ["Mo", 1.872, 12.519, 18.834], ["Mo", 4.352, 5.826, 18.834], ["Mo", 1.869, 1.802, 18.835], ["Mo", 4.354, 8.496, 18.834], ["Si", 4.358, 0.468, 19.047], ["Si", 1.865, 7.161, 19.047], ["Mo", 4.357, 2.845, 19.835], ["Mo", 1.866, 9.538, 19.835], ["Mo", 4.358, 11.478, 19.834], ["Mo", 1.866, 4.785, 19.834], ["Si", 1.87, 2.718, 21.244], ["Si", 4.355, 9.411, 21.244], ["Si", 1.867, 11.608, 21.244], ["Si", 4.354, 4.915, 21.244], ["Mo", 3.104, 0.468, 21.266], ["Mo", 0.614, 7.162, 21.266], ["Mo", 0.634, 0.471, 21.266], ["Mo", 3.119, 7.164, 21.266], ["Cu", 1.82, 4.982, 14.509], ["Cu", 4.401, 11.677, 14.508], ["Cu", 1.86, 9.332, 14.511], ["Cu", 4.365, 2.641, 14.512], ["Cu", 0.615, 7.198, 14.742], ["Cu", 3.139, 0.423, 14.735], ["Cu", 3.085, 7.116, 14.736], ["Cu", 0.633, 0.508, 14.741]]}, "run_times": ["r²SCAN relaxation of a bulk crystal, in our DFT code (1 atoms): 5 s on 8 vCPUs (AMD EPYC).", "r²SCAN relaxation of a bulk crystal, in our DFT code (16 atoms): 47 s on 16 vCPUs (AMD EPYC).", "r²SCAN relaxation of the bulk crystals on their common plane lattice, in our DFT code (16 atoms): 55 s on 16 vCPUs (AMD EPYC).", "search for the stack's forms with the learned potentials PET-MAD-XS and PET-MAD, 2 runs (112 atoms): 586 to 619 s each on 16 vCPUs (Intel Xeon).", "r²SCAN relaxation of the stack, in our DFT code, 6 runs (111 to 116 atoms): 225 to 1,208 s each on 16 vCPUs (AMD EPYC, Intel Xeon).", "r²SCAN single point of a strained bulk crystal, in our DFT code (1 atoms): 63 s on 16 vCPUs (Intel Xeon).", "r²SCAN single point, in our DFT code, 2 runs (112 atoms): 75 to 95 s each on one H100.", "r²SCAN relaxation of the stack, in our DFT code (112 atoms): 26 s on one H100.", "r²SCAN relaxation of one of the parted halves, in our DFT code, 3 runs (56 to 60 atoms): 169 to 249 s each on 16 vCPUs (AMD EPYC, Intel Xeon).", "r²SCAN single point, in our DFT code, 3 runs (56 to 60 atoms): 381 to 1,902 s each on 16 vCPUs (AMD EPYC).", "PBEsol relaxation of a bulk crystal, in our DFT code (1 atoms): 5 s on 8 vCPUs (AMD EPYC).", "PBEsol relaxation of a bulk crystal, in our DFT code (16 atoms): 26 s on 16 vCPUs (AMD EPYC).", "PBEsol single point, in our DFT code, 2 runs (56 to 60 atoms): 176 to 189 s each on 16 vCPUs (AMD EPYC).", "RPBE relaxation of a bulk crystal, in our DFT code (1 atoms): 5 s on 8 vCPUs (AMD EPYC).", "RPBE relaxation of a bulk crystal, in our DFT code (16 atoms): 99 s on 16 vCPUs (Intel Xeon).", "RPBE single point, in our DFT code, 2 runs (56 to 60 atoms): 182 to 272 s each on 16 vCPUs (AMD EPYC).", "PBEsol single point, in our DFT code (112 atoms): 33 s on one H100.", "RPBE single point, in our DFT code (112 atoms): 30 s on one H100.", "PBEsol single point of a strained bulk crystal, in our DFT code (1 atoms): 29 s on 16 vCPUs (Intel Xeon).", "RPBE single point of a strained bulk crystal, in our DFT code (1 atoms): 39 s on 16 vCPUs (AMD EPYC).", "r²SCAN transmission in our DFT code (268 atoms): 131 s on one H100.", "PBEsol transmission in our DFT code (268 atoms): 112 s on one H100.", "LAK transmission in our DFT code (268 atoms): 185 s on one H100."]}